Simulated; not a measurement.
{"step": "MoBr4* + Si* → MoBr3* + SiBr*", "face": "Mo(110)", "about": "Part of a network of reactions for the thermal atomic layer deposition of Mo on itself. The slab was cut from the crystal at rev-vdW-DF2's lattice (a = 3.149 Å), and is 6.7 Å thick, with its lowest 50% of atoms held. In rev-vdW-DF2's tests of this slab with Cl, CO and an adatom, a finer k-mesh than the energies' moved an energy of adsorption by up to 0.03 eV (1.5%), a wider cell (where the site was the same) by 0.02 eV (0.8%), and more held layers by 0.02 eV (0.9%), where the percentages are of those energies' mean size. ", "method": "Plane-wave PAW DFT in our DFT code. rev-vdW-DF2 made the structures and vibrations, from starts that learned potentials proposed, and r²SCAN+rVV10, optB88-vdW and RPBE are single points on those structures. optB88-vdW is close kin to rev-vdW-DF2, so their agreement shows little, and RPBE has no dispersion, so it binds large fragments too weakly. A star marks what is adsorbed. Each fragment is alone in its cell on a clean face, where a film that grows is crowded and rough. Energies are electronic, with no zero-point energy unless they say so. The slab is Mo64, with its lowest 32 atoms held, in a cell of 1.12 nm² by 22.5 Å, with a dipole correction. Its k-mesh is 2×2 shifted for structures and 3×3 for energies, which are extrapolated from a Gaussian smearing of 0.2 eV. Each energy had a search for lower electronic states. rev-vdW-DF2's also tested for a magnet, and the other methods have spin only where it found one. Wavenumbers are with the slab held still, so by the reduced mass the stretch of a bond to one of its atoms is too low, by up to about half where that atom is much the lighter. Reactants and products are each at their lowest found, and apart, from runs that aren't among those timed here. For a metal complex that any cycle doses, a whole silane, H2, O2, O3 and N2O, that is only among the forms in which it lands from the gas. Atoms count as bonded within 1.22 times the sum of their covalent radii plus 0.1 Å, and hollows of different stacking aren't told apart.", "search": "The learned potential PET-MAD began 36 scans and 80 guesses with the bonds half made, and refined the lowest. A second search began from a low pose of MoBr4* that DFT had relaxed. DFT tried 1 of the lowest paths, and a lower one may exist. Moves between sites and conformers are taken to be faster than the step. One calculator jumped between all these structures, which is the likely cause of any warning on its trajectory's energy.", "known_errors": ["Against 15 barriers of small molecules on Ru, Rh, Ir and NiAl, derived from measurements (three are those of functionals that match molecular beams, one of them RPBE), the mean absolute error was 0.41 eV (46% of the mean size) in rev-vdW-DF2, 0.50 (55%) in r²SCAN+rVV10, 0.35 (39%) in optB88-vdW and 0.16 (18%) in RPBE. On average rev-vdW-DF2 put the 7 from the gas 0.56 eV (77%) too low, the 5 splittings on the surface 0.29 eV (31%) too low and the 3 recombinations 0.28 eV (22%) too high. In rev-vdW-DF2, 29 differences between them of over 0.2 eV (0.87 on average) were 58% off, and 86% had the right sign. So rev-vdW-DF2 missed our pass mark (0.2 eV and 25%, with differences under 50% off and 85% right in sign). RPBE met it. Trends between faces are barely tested. No measured case had a halogen, a precursor or a large ligand, or was on Mo or a silicide.", "In all 26 whole reactions that were checked against tabulated enthalpies (of metal halides, carbonyls and RuO₄), all four methods put the way from the gaseous precursor to the film too far uphill, by a mean 1.6 to 1.9 eV a molecule (47% to 57% of the mean size). Their spread doesn't show this error, and how it's shared among the steps is unknown.", "A random 162 steps were searched again on PET-MAD alone, about three times as hard and from another seed. In rev-vdW-DF2 its top was over 0.1 eV lower (about 14% of a typical barrier) in 24, and that much higher in 11. Only 10 of the lower ones were converged saddles that lead to the products, and those were at most 0.5 eV lower.", "As a test of the program alone, VASP made r²SCAN+rVV10 single points on the same structures for 1099 steps of smaller fragments without spin. Its barriers differed from our DFT code's by a mean 0.004 eV (0.6% of their mean size), and by at most 0.03."], "outcome": "On the lowest proposed path DFT couldn't converge this step's saddle, so the barrier is only an estimate, which may be too high or too low. The top is no stationary point: DFT relaxed it with its reacting coordinates held where PET-MAD's path was highest, and with springs on any other bond within the adsorbate that was about to part. Its distances from the slab were held too, as a first relaxation slid away from that point or was otherwise unsound. ", "in_rev-vdW-DF2": {"apart": {"MoBr4*": "Mo to 3 Mo; Br to 3 Mo (×3); Br to 2 Mo", "Si*": "Si to 4 Mo", "SiBr*": "Si to 4 Mo"}, "at_the_top": {"bonds_to_the_slab_Å": {"Mo1–Mo(s)": [2.41, 2.42, 2.83], "Br2–Mo(s)": [2.65, 2.91], "Br3–Mo(s)": [2.65, 2.79], "Br4–Mo(s)": [2.7, 2.78], "Br5–Mo(s)": [2.76, 3.04], "Si6–Mo(s)": [2.38, 2.56, 2.7]}, "own_bonds_Å": {"Mo1–Br2": 2.76, "Mo1–Br3": 3.04, "Mo1–Br4": 2.59, "Br5–Si6": 2.29}, "bader_charge_e": -1.61, "bader_charges_e": {"Mo1": 0.39, "Br2": -0.51, "Br3": -0.52, "Br4": -0.52, "Br5": -0.6, "Si6": 0.16}, "work_function_eV": {"clean": 4.84, "with_it": 4.38}, "d_band_centre_of_the_bonded_atoms_when_clean_eV": -0.21, "largest_move_of_a_slab_atom_Å": 0.14, "wavenumbers_cm-1": "62i 8i 17 44 55 64 75 84 93 115 123 135 139 189 191 212 249 387", "structure_Å": "Mo1 0.00 0.00 1.89; Br2 2.46 -1.11 2.49; Br3 1.72 2.47 2.32; Br4 -2.53 0.03 2.43; Br5 -2.54 -3.73 2.61; Si6 -1.69 -5.71 1.85; Mo(s) -1.78 -1.29 0.11; Mo(s) -0.05 1.37 -0.10; Mo(s) 0.85 -1.36 0.07; Mo(s) 3.61 -1.35 0.11; Mo(s) 2.73 1.27 0.02; Mo(s) 1.67 3.85 0.06; Mo(s) -2.85 1.33 0.09; Mo(s) -3.69 -3.85 0.11; Mo(s) -0.92 -3.86 0.05; Mo(s) -2.85 -6.51 -0.07; Mo(s) 0.01 -6.45 0.08"}}, "notes": ["MoBr3* has no energy, as it relaxed to MoBr* + 2 Br*."], "run_times": ["a search for a fragment's poses with the learned potential PET-MAD (69 atoms): 486 s on 16 vCPUs (AMD EPYC).", "a search for a step's saddles with the learned potential PET-MAD, 2 runs (70 atoms): 859 to 1,412 s each on 16 vCPUs (AMD EPYC, Intel Xeon).", "rev-vdW-DF2 search for a saddle and its ends in our DFT code, with the learned potential PET-MAD choosing the steps (70 atoms): 547 s on 16 vCPUs (AMD EPYC).", "rev-vdW-DF2 relaxation of a slab in our DFT code (64 atoms): 29 s on 16 vCPUs (AMD EPYC).", "rev-vdW-DF2 single point on a slab in our DFT code, with a search for lower electronic states, 3 runs (64 to 70 atoms): 19 to 427 s each on 16 vCPUs (AMD EPYC).", "r²SCAN+rVV10 single point on a slab in our DFT code, with a search for lower electronic states, 2 runs (64 to 70 atoms): 123 to 130 s each on 16 vCPUs (AMD EPYC).", "optB88-vdW single point on a slab in our DFT code, with a search for lower electronic states, 2 runs (64 to 70 atoms): 37 to 58 s each on 16 vCPUs (AMD EPYC).", "RPBE single point on a slab in our DFT code, with a search for lower electronic states, 2 runs (64 to 70 atoms): 32 to 50 s each on 16 vCPUs (AMD EPYC).", "rev-vdW-DF2 relaxation of a held top in our DFT code, with the learned potential PET-MAD choosing the steps (70 atoms): 94 s on 16 vCPUs (AMD EPYC).", "rev-vdW-DF2 force constants of an adsorbate by finite differences in our DFT code (70 atoms): 417 s on 16 vCPUs (AMD EPYC)."]}